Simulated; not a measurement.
{"formula": "LiB", "space_group": "P6_3/mmc", "property": "electric field gradients and quadrupole couplings", "method": {"name": "r²SCAN", "program": "dft", "known_error": "In our tests on 74 crystals, 83 quadrupole couplings of various elements lay typically 10% from the measured ones, and within 25% four times in five, though small ones can be far off."}, "notes": ["The gradients are for atoms at rest. Vzz is the tensor's principal value of largest size. A coupling is the size of eQVzz/h, for the isotope's tabulated quadrupole moment Q (Stone, IAEA, INDC(NDS)-0833, 2021)."], "caution": "Some of these results are doubtful; see the notes after them.", "structure": {"cell": {"a": 4.023, "c": 3.1}, "sites": [["Li", "2c", "1/3", "2/3", 0.25], ["B", "2b", 0, 0, 0.25]], "relaxed_in": "r²SCAN", "starting_structure": "a calculated one from the Materials Project"}, "values": {"sites": {"Li": {"Vzz_1e21_V_per_m2": 0.12, "asymmetry": 0.0, "isotope": "7Li", "quadrupole_coupling_size_MHz": 0.115, "highest_NQR_line_MHz": 0.058}, "B": {"Vzz_1e21_V_per_m2": -2.59, "asymmetry": 0.0, "Vzz_axis": "along c (towards a neighbouring B)", "isotope": "11B", "quadrupole_coupling_size_MHz": 2.54, "highest_NQR_line_MHz": 1.27}}}, "ground_state": {"method": "r²SCAN", "program": "dft", "energy_above_hull_meV_per_atom": 31, "magnetic_order": "none"}, "notes_on_the_results": {"notes": ["By Löwdin's projections, B's p orbital along the axis of Vzz holds 1.08 electrons, and the two across it 0.92 each on average. These counts move charge from anions to cations, so they compare only between sites with like neighbours, and to about 0.03 electron. In our tests an imbalance of under 0.2 electron followed the gradient poorly.", "At Li, a coarser mesh of k-points may change the gradient by up to a quarter, or by 0.04 × 10²¹ V/m² where it is small."]}, "run_times": {"this_property": ["r²SCAN single point with electric field gradients (4 atoms, 28,224 k-points): 5 s on 16 vCPUs (AMD EPYC).", "r²SCAN single point with electric field gradients (4 atoms, 10,400 k-points): 6 s on 4 vCPUs (AMD EPYC).", "r²SCAN single point (4 atoms, 6,069 k-points): 6 s on 4 vCPUs (AMD EPYC).", "Together these used 2.1 vCPU-minutes."]}}